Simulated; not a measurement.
{"formula": "Ni4GaB", "space_group": "Immm", "property": "Bader charges", "method": {"name": "r²SCAN, with Bader's analysis of the density", "program": "our DFT code", "known_error": "In our tests on over 100 crystals, our DFT code's and VASP's mean charges of an element differed by 0.01 e in the median, and by about 0.3 e at most, in perchlorates, where our DFT code's match a calculation with all the electrons."}, "notes": ["Sites are numbered by element in the order of the structure's list, and are given only where an element's atoms differ by 0.05 e or more.", "A Bader charge is not an oxidation state: in a salt it's usually smaller, and in an alloy it also counts how the atoms share the space.", "Our own script averages the atoms' charges, and gives any maximum of the density on a bond between two like atoms of a non-metal or metalloid to those atoms.", "Electrons between the atoms, as in an electride, count as an atom's unless the density has a maximum there."], "structure": {"cell": {"a": 4.265, "b": 5.152, "c": 11.176}, "sites": [["Ni", "4g", 0, 0.2789, 0], ["Ni", "4i", 0, 0, 0.1795], ["Ni", "8l", 0, 0.2429, 0.3797], ["Ga", "4j", 0.5, 0, 0.3054], ["B", "4e", 0.3002, 0, 0]], "relaxed_in": "r²SCAN", "starting_structure": "a calculated one from the Alexandria database"}, "values": {"mean_charges_e": {"Ni": -0.06, "Ga": 0.38, "B": -0.15}, "charges_of_unlike_sites_e": {"Ni1": -0.18, "Ni2": -0.03, "Ni3": -0.01}, "mean_basin_volumes_Å3": {"Ni": 10.8, "Ga": 11.7, "B": 6.3}}, "ground_state": {"method": "r²SCAN", "program": "our DFT code", "energy_above_hull_meV_per_atom": 60, "magnetic_order": "none"}, "run_times": {"this_property": ["Our DFT code, r²SCAN single point with Bader charges (12 atoms, 768 k-points): 31 s on 16 vCPUs (AMD EPYC)."]}}